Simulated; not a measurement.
{"formula": "Ca2InN", "space_group": "Cmcm", "property": "shifts of the vibrations at Γ with pressure", "method": {"name": "harmonic modes at Γ, from force constants by perturbation theory in r²SCAN, in cells with 2% less and more volume, with the shape and atoms relaxed", "program": "The DFT code, with our own scripts for the modes and their slopes", "known_error": "In our only test on a metal, Sb, the slope was nearly twice the measured one, while in 14 insulators without moments, half of 62 measured slopes, all under 10 cm⁻¹ per GPa, were met within 0.4."}, "notes": ["A Grüneisen parameter is −d ln ν/d ln V, and a slope is that times the frequency over the bulk modulus, both at zero pressure and 0 K.", "Under 50 cm⁻¹ neither a Grüneisen parameter nor a slope counts as a value, since a small error in the forces can change them much.", "In our tests, two codes' Grüneisen parameters differed by up to 0.15 for lines above 170 cm⁻¹, and mostly by up to 0.4 for those from 90 to 150, and none under 90 was compared. For a line near 90 cm⁻¹ that pressure softens fast, they were −5.9 and −4.4.", "In our tests on 20 non-magnetic metals in r²SCAN, 1.5 times the k-points along each axis changed the highest line's Grüneisen parameter by 3% or less in 18, and by 10 and 14% in the other two.", "The k-points can move a metal's low modes far: in our tests a denser mesh raised one by half in one metal, and made a large imaginary one real in another."], "caution": "Some of these results are doubtful; see the notes after them.", "values": {"highest_mode_slope_cm-1_per_GPa": 7.3, "highest_mode_gruneisen_parameter": 0.72, "least_gruneisen_parameter_of_modes_from_50_cm-1": 0.13, "modes": [{"frequency_cm-1": 47, "symmetry": "B1g", "allowed_in": "Raman", "gruneisen_parameter": null, "slope_cm-1_per_GPa": null, "kinetic_energy_and_motion": "In 100%"}, {"frequency_cm-1": 59, "symmetry": "B3u", "allowed_in": "infrared", "gruneisen_parameter": 2.7, "slope_cm-1_per_GPa": 3.4, "kinetic_energy_and_motion": "Ca 47%, In 45%"}, {"frequency_cm-1": 85, "symmetry": "B1u", "allowed_in": "infrared", "gruneisen_parameter": 1.9, "slope_cm-1_per_GPa": 3.4, "kinetic_energy_and_motion": "Ca 48%, In 43%"}, {"frequency_cm-1": 93, "symmetry": "B2u", "allowed_in": "infrared", "gruneisen_parameter": 2.7, "slope_cm-1_per_GPa": 5.3, "kinetic_energy_and_motion": "Ca 48%, In 45%"}, {"frequency_cm-1": 107, "symmetry": "Ag", "allowed_in": "Raman", "gruneisen_parameter": 1.3, "slope_cm-1_per_GPa": 2.9, "kinetic_energy_and_motion": "In 100%"}, {"frequency_cm-1": 125, "symmetry": "B3g", "allowed_in": "Raman", "gruneisen_parameter": 0.8, "slope_cm-1_per_GPa": 2.0, "kinetic_energy_and_motion": "In 58%, Ca 41%"}, {"frequency_cm-1": 131, "symmetry": "B1g", "allowed_in": "Raman", "gruneisen_parameter": 1.1, "slope_cm-1_per_GPa": 3.2, "kinetic_energy_and_motion": "Ca 89%"}, {"frequency_cm-1": 167, "symmetry": "B3g", "allowed_in": "Raman", "gruneisen_parameter": 1.6, "slope_cm-1_per_GPa": 5.8, "kinetic_energy_and_motion": "Ca 57%, In 42%"}, {"frequency_cm-1": 173, "symmetry": "B3u", "allowed_in": "infrared", "gruneisen_parameter": 1.18, "slope_cm-1_per_GPa": 4.3, "kinetic_energy_and_motion": "Ca 99%"}, {"frequency_cm-1": 173, "symmetry": "Ag", "allowed_in": "Raman", "gruneisen_parameter": 0.97, "slope_cm-1_per_GPa": 3.5, "kinetic_energy_and_motion": "Ca 92%"}, {"frequency_cm-1": 189, "symmetry": "B1u", "allowed_in": "infrared", "gruneisen_parameter": 1.36, "slope_cm-1_per_GPa": 5.5, "kinetic_energy_and_motion": "Ca 98%"}, {"frequency_cm-1": 196, "symmetry": "B1g", "allowed_in": "Raman", "gruneisen_parameter": 0.13, "slope_cm-1_per_GPa": 0.5, "kinetic_energy_and_motion": "Ca 97%"}, {"frequency_cm-1": 255, "symmetry": "Ag", "allowed_in": "Raman", "gruneisen_parameter": 0.7, "slope_cm-1_per_GPa": 3.8, "kinetic_energy_and_motion": "Ca 98%"}, {"frequency_cm-1": 263, "symmetry": "B3g", "allowed_in": "Raman", "gruneisen_parameter": 1.66, "slope_cm-1_per_GPa": 9.3, "kinetic_energy_and_motion": "Ca 82%, N 18%; stretches Ca–N"}, {"frequency_cm-1": 273, "symmetry": "B1u", "allowed_in": "infrared", "gruneisen_parameter": 1.28, "slope_cm-1_per_GPa": 7.4, "kinetic_energy_and_motion": "N 84%, Ca 16%; stretches Ca–N"}, {"frequency_cm-1": 279, "symmetry": "B2u", "allowed_in": "infrared", "gruneisen_parameter": 0.7, "slope_cm-1_per_GPa": 4.2, "kinetic_energy_and_motion": "Ca 99%"}, {"frequency_cm-1": 346, "symmetry": "B3g", "allowed_in": "Raman", "gruneisen_parameter": 0.26, "slope_cm-1_per_GPa": 1.9, "kinetic_energy_and_motion": "N 80%, Ca 20%"}, {"frequency_cm-1": 353, "symmetry": "B3u", "allowed_in": "infrared", "gruneisen_parameter": 0.98, "slope_cm-1_per_GPa": 7.3, "kinetic_energy_and_motion": "N 85%, Ca 15%; stretches Ca–N"}, {"frequency_cm-1": 355, "symmetry": "B1g", "allowed_in": "Raman", "gruneisen_parameter": 1.04, "slope_cm-1_per_GPa": 7.9, "kinetic_energy_and_motion": "N 86%; stretches Ca–N"}, {"frequency_cm-1": 431, "symmetry": "B2u", "allowed_in": "infrared", "gruneisen_parameter": 0.74, "slope_cm-1_per_GPa": 6.8, "kinetic_energy_and_motion": "N 86%; stretches Ca–N"}, {"frequency_cm-1": 483, "symmetry": "Ag", "allowed_in": "Raman", "gruneisen_parameter": 0.72, "slope_cm-1_per_GPa": 7.3, "kinetic_energy_and_motion": "N 90%; stretches Ca–N"}], "bulk_modulus_GPa": 47, "percent_change_of_axes_for_1_percent_of_volume": {"a": 0.3, "b": 0.47, "c": 0.22}}, "structure": {"cell": {"a": 3.484, "b": 20.298, "c": 4.972}, "sites": [["Ca", "4c", 0, 0.1217, 0.25], ["Ca", "4c", 0, 0.281, 0.25], ["In", "4c", 0, 0.4617, 0.25], ["N", "4c", 0, 0.6995, 0.25]], "relaxed_in": "r²SCAN", "starting_structure": "a measured one from the Crystallography Open Database"}, "ground_state": {"method": "r²SCAN", "program": "dft", "energy_above_hull_meV_per_atom": 0, "magnetic_order": "none"}, "notes_on_the_results": {"notes": ["If it's really a metal, free electrons largely hide the infrared lines.", "A separate calculation of its harmonic spectrum, by frozen waves, found no imaginary mode at its own wavevectors."]}, "run_times": {"this_property": ["r²SCAN relaxation in a fixed cell, 6 runs (8 atoms, 560 k-points): from 11 s (2 steps) to 17 s (4 steps) on 16 vCPUs, summing to 85 s.", "r²SCAN DFPT Γ-point phonons with their ground state, 3 runs (8 atoms, 560 k-points): 11 to 12 min each on 16 vCPUs (AMD EPYC), summing to 35 min.", "Together these used 9.8 vCPU-hours."]}}